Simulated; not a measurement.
{"material": "amorphous Sr₀.₆Hf₀.₄O₁.₄ on SiGe", "family": "amorphous insulators on silicon, germanium and other cubic channels", "design": {"channel": "SiGe", "host": "Sr", "guest": "Hf", "share": 0.4, "nitrogen": 0}, "what": "band alignment of amorphous Sr₀.₆Hf₀.₄O₁.₄ and SiGe(001), as the mean of 10 stacks", "method": "A stack is periodic, with two abrupt interfaces on SiGe(001), and has no native oxide, interlayer, hydrogen or fixed charge. The insulator has just enough extra anions to take the electrons of the faces' cut bonds. The channel is an unstrained, ordered cell of eight atoms, and not a random alloy. The insulator was melted and quenched between the faces by the learned potential PET-MAD, with every mass set to 25 u, under restraints that keep the channel whole, its back bonds free of anions, the anions apart and the film unpolarised. Then r²SCAN relaxed it for up to about eight steps at one k-point, with the channel's inner planes held, and lined up the two sides by the potentials at their atoms. The insulator's edges are medians over 6 cells of the glass alone, which PET-MAD quenched and r²SCAN relaxed. They are from PBE0 with 1/ε∞ of exact exchange, in one snapshot of PET-MAD's zero-point and 300 K vibrations. The channel's edges are HSE06's at r²SCAN's lattice, with the valence edge raised as spin–orbit coupling raises r²SCAN's. The code is our DFT code, but for the channel's lattice and spin–orbit shift and the glass's ε∞, which are VASP's. The optical permittivity is from r²SCAN in VASP.", "check_against_measurements": {"summary": "This method failed its check, against internal photoemission from one group on 12 channels and photoemission from seven groups on silicon. Between channels, a change in the insulator's conduction edge over the channel's valence edge was 0.68 eV off (root mean square), where 0.5 was allowed and predicting no change gives 0.70. A change of insulator was 0.69 eV off for electrons, against 0.64, and 0.87 for holes, against 0.92. Without silica, both were about twice as far off as predicting no change. Against internal photoemission, the conduction edges of insulators other than silica lay 0.5 eV too low on silicon, on average, and 0.5 eV too high on germanium. Barriers for holes were 0.7 eV too high on average, and Al₂O₃'s and HfO₂'s on silicon 0.9 to 2.3 eV too high. Nine of the alloy channels weren't compared, SiGe among them. The channel's gap, which the barrier for electrons subtracts, is unchecked, as are the density, the permittivity and the bonds.", "properties": {}}, "caveats": ["The potential feels no long-range field, and it sets where the ions near the interface end up, and so the interface's dipole. Melting eight pairs again in r²SCAN moved their mean barriers by up to 0.7 eV, and the standard errors leave that out.", "A stack has a gap if r²SCAN gives it over 0.3 eV at its one k-point. The others are averaged in, and the mean is unsound if they are the majority.", "By our own rule, a cell is partly crystallised if its cations' strongest Bragg peak is over half a perfect crystal's. Glassy ones have 0.15 to 0.4 of it, and some lie between.", "The hybrid's gaps of these glasses can miss those of real films by about 2 eV either way. Silica's is 9.9 eV against a measured 8.9 (Afanas'ev and Stesmans, 2000)."], "percent_of_stacks_with_a_gap": 100.0, "channel_gap_ev": 0.881, "values": {"electron_barrier_ev": 1.91, "hole_barrier_ev": 2.78, "insulator_gap_ev": 5.57, "density_g_cm3": 6.041, "optical_permittivity": 3.359}, "standard_errors_of_sampling": {"electron_barrier_ev": 0.15, "hole_barrier_ev": 0.15, "insulator_gap_ev": 0.064, "density_g_cm3": 0.035, "optical_permittivity": 0.01}, "standard_deviation_between_stacks_ev": 0.438, "with_the_glass_edges_from": {"r2scan": {"electron_barrier_ev": 1.178, "hole_barrier_ev": 1.49}, "hse06": {"electron_barrier_ev": 1.442, "hole_barrier_ev": 2.19}, "dielectric_dependent_pbe0_at_rest": {"electron_barrier_ev": 1.916, "hole_barrier_ev": 2.868}}, "partly_crystallised_but_counted_with_the_rest": {"stacks": "0 of 10", "cells_of_the_glass": "0 of 6"}, "definitions": "The barrier for holes is the channel's valence edge less the insulator's, and that for electrons is the insulator's conduction edge less the channel's. By our own rule, the glass's valence edge passes over one filled level for every 20 anions, which in oxides usually puts it 0.2 to 0.7 eV under the highest, and with nitrogen can put it further. Its conduction edge passes over up to as many empty levels that are spread over fewer than ten atoms.", "run_times": ["r²SCAN and HSE06 on the channel's crystal in our DFT code (8 atoms): 40 s on 16 vCPUs (AMD EPYC).", "melt, quench and vibrations of the glass with PET-MAD, 6 runs (101 atoms): 1,459 to 1,551 s each on 4 vCPUs (AMD EPYC).", "r²SCAN relaxation of the glass in our DFT code, 6 runs (101 atoms): 190 to 636 s each on 16 vCPUs (AMD EPYC, Intel Xeon).", "levels of the glass in our DFT code, once with HSE06 and twice with dielectric-dependent PBE0, 6 runs (101 atoms): 449 to 887 s each on 16 vCPUs (AMD EPYC, Intel Xeon).", "melt and quench of the insulator on the channel with PET-MAD, 10 runs (224 atoms): 531 to 1,020 s each on 16 vCPUs (AMD EPYC, Intel Xeon).", "r²SCAN relaxation of the stack in our DFT code, 10 runs (224 atoms): 263 to 1,300 s each on 16 vCPUs (AMD EPYC, Intel Xeon)."]}